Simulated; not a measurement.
{"formula": "LiGaSiO4", "space_group": "Pna2_1", "property": "electric field gradients and quadrupole couplings", "method": {"name": "r²SCAN", "program": "dft", "known_error": "In our tests on 74 crystals, 83 quadrupole couplings of various elements lay typically 10% from the measured ones, and within 25% four times in five, though small ones can be far off."}, "notes": ["The gradients are for atoms at rest. Vzz is the tensor's principal value of largest size. A coupling is the size of eQVzz/h, for the isotope's tabulated quadrupole moment Q (Stone, IAEA, INDC(NDS)-0833, 2021). A site's number counts its element's sites in the structure's order.", "The remaining notes are on the crystal's structure and ground state.", "The gap in r²SCAN is typically 20 to 30% too narrow, by our tests."], "caution": "Some of these results are doubtful; see the notes after them.", "structure": {"cell": {"a": 10.106, "b": 6.632, "c": 4.965}, "sites": [["Li", "4a", 0.1486, 0.0096, 0], ["Ga", "4a", 0.1702, 0.5103, 0.0036], ["Si", "4a", 0.0925, 0.2701, 0.5047], ["O", "4a", 0.0651, 0.7333, 0.9389], ["O", "4a", 0.1194, 0.2796, 0.8285], ["O", "4a", 0.1592, 0.0627, 0.3914], ["O", "4a", 0.1682, 0.4613, 0.3678]], "relaxed_in": "r²SCAN", "starting_structure": "a calculated one from the Materials Cloud three-dimensional crystals database, as copied in the data set Massive Atomic Diversity"}, "values": {"sites": {"Li": {"Vzz_1e21_V_per_m2": 0.107, "asymmetry": 0.72, "isotope": "7Li", "quadrupole_coupling_size_MHz": 0.103, "highest_NQR_line_MHz": 0.056}, "Ga": {"Vzz_1e21_V_per_m2": -1.24, "asymmetry": 0.81, "Vzz_axis": "at 52° to its shortest bond (to O)", "isotope": "69Ga", "quadrupole_coupling_size_MHz": 5.13, "highest_NQR_line_MHz": 2.84}, "Si": {"Vzz_1e21_V_per_m2": -0.93, "asymmetry": 0.43}, "O1": {"Vzz_1e21_V_per_m2": 7.24, "asymmetry": 0.86, "isotope": "17O", "quadrupole_coupling_size_MHz": 4.48, "highest_NQR_line_MHz": 1.21}, "O2": {"Vzz_1e21_V_per_m2": 7.21, "asymmetry": 0.82, "isotope": "17O", "quadrupole_coupling_size_MHz": 4.46, "highest_NQR_line_MHz": 1.22}, "O3": {"Vzz_1e21_V_per_m2": 6.82, "asymmetry": 0.81, "isotope": "17O", "quadrupole_coupling_size_MHz": 4.22, "highest_NQR_line_MHz": 1.15}, "O4": {"Vzz_1e21_V_per_m2": 7.27, "asymmetry": 0.72, "isotope": "17O", "quadrupole_coupling_size_MHz": 4.5, "highest_NQR_line_MHz": 1.25}}}, "ground_state": {"method": "r²SCAN", "program": "dft", "energy_above_hull_meV_per_atom": 25, "magnetic_order": "none"}, "notes_on_the_results": {"notes": ["By Löwdin's projections, Ga's p orbital along the axis of Vzz holds 0.41 electrons, and the two across it 0.40 each on average. These counts move charge from anions to cations, so they compare only between sites with like neighbours, and to about 0.03 electron. In our tests an imbalance of under 0.2 electron followed the gradient poorly.", "Where the asymmetry is near 1, Vzz's sign and axis say little.", "The remaining notes are on the crystal's structure and ground state.", "The crystal lies 25 meV per atom above another structure of this formula, a measured one (COD 8104244) in space group R3."]}, "run_times": {"this_property": ["r²SCAN single point with electric field gradients (28 atoms, 120 k-points): 12 s on 16 vCPUs (AMD EPYC).", "r²SCAN single point (28 atoms, 120 k-points): 18 s on 16 vCPUs (AMD EPYC).", "Together these used 8.0 vCPU-minutes."]}}